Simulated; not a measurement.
{"formula": "BiCrO4", "space_group": "Fddd", "property": "Bader charges", "method": {"name": "r²SCAN+U (U = 1 eV on Cr), with Bader's analysis of the density", "program": "our DFT code", "known_error": "In our tests on over 100 crystals, our DFT code's and VASP's mean charges of an element differed by 0.01 e in the median, and by about 0.3 e at most, in perchlorates, where our DFT code's match a calculation with all the electrons."}, "notes": ["A Bader charge is not an oxidation state: in a salt it's usually smaller, and in an alloy it also counts how the atoms share the space.", "Our own script averages the atoms' charges, and gives any maximum of the density on a bond between two like atoms of a non-metal or metalloid to those atoms.", "Electrons between the atoms, as in an electride, count as an atom's unless the density has a maximum there.", "The values leave out spin–orbit coupling.", "The remaining notes are on the crystal's structure and ground state.", "r²SCAN+U can choose the wrong magnetic order, or give one to a crystal that really has none."], "caution": "The crystal's structure or ground state is in some doubt; see the notes after the results.", "structure": {"origin_choice": 2, "cell": {"a": 6.407, "b": 10.08, "c": 10.498}, "sites": [["Bi", "8a", 0.125, 0.125, 0.125], ["Cr", "8b", 0.125, 0.125, 0.625], ["O", "32h", 0.0461, 0.2798, 0.9587]], "relaxed_in": "r²SCAN+U (U = 1 eV on Cr)", "starting_structure": "a calculated one from the Materials Project"}, "values": {"mean_charges_e": {"Bi": 2.15, "Cr": 2.09, "O": -1.06}, "mean_basin_volumes_Å3": {"Bi": 16.2, "Cr": 7.8, "O": 15.2}}, "ground_state": {"method": "r²SCAN+U", "program": "our DFT code", "energy_above_hull_meV_per_atom": 69, "magnetic_order": "ferromagnetic"}, "notes_on_the_results": {"notes": ["The remaining notes are on the crystal's structure and ground state.", "Another structure of this formula, one built by analogy with a form of BiVO₄, in space group I4_1/a, lies 7 meV per atom below the crystal.", "The crystal comes out as a metal with its U, which suits insulators: a U favours moments, and an order of charges or orbitals that would open a gap can be missed.", "Spin–orbit coupling takes the ground state's density of states at the Fermi level from 0.10 to 0.13 per eV per atom."]}, "run_times": {"this_property": ["Our DFT code, r²SCAN+U single point with Bader charges (12 atoms, 500 k-points, spin-polarised): 46 s on 16 vCPUs (Intel Xeon)."]}}